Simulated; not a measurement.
{"fragment": "Ru(dmbd)(CO)3", "formula": "RuC9H10O3", "abbreviations": {"dmbd": "2,3-dimethylbutadiene, C6H10"}, "face": "RuAl(100)", "about": "Part of a network of reactions for the thermal atomic layer deposition of RuAl on itself. The slab was cut from the crystal at rev-vdW-DF2's lattice (a = 2.993 Å), and is 8.8 Å thick, with its lowest 57% of atoms held and Al outermost. In rev-vdW-DF2 it had the lowest surface energy of 8 endings of 5 low-index faces that aren't polar, each in its smallest cell, at chemical potentials midway between those of the film's equilibria with its two neighbouring solids. In rev-vdW-DF2's tests of this slab with Cl, CO and an adatom, a finer k-mesh than the energies' moved an energy of adsorption by up to 0.02 eV (0.9%), a wider cell (where the site was the same) by 0.02 eV (0.9%), and more held layers by 0.02 eV (1.2%), where the percentages are of those energies' mean size.", "method": "Plane-wave PAW DFT. rev-vdW-DF2 made the structures and vibrations, from starts that learned potentials proposed, and r²SCAN+rVV10, optB88-vdW and RPBE are single points on those structures. optB88-vdW is close kin to rev-vdW-DF2, so their agreement shows little, and RPBE has no dispersion, so it binds large fragments too weakly. A star marks what is adsorbed. Each fragment is alone in its cell on a clean face, where a film that grows is crowded and rough. Energies are electronic, with no zero-point energy unless they say so. The slab is Al72Ru54, with its lowest 72 atoms held, in a cell of 1.61 nm² by 30 Å, with a dipole correction. Its k-mesh is 2×2 shifted for structures and 3×3 for energies, which are extrapolated from a Gaussian smearing of 0.2 eV. Each energy had a search for lower electronic states. rev-vdW-DF2's also tested for a magnet, and the other methods have spin only where it found one. Free molecules and solids were relaxed in rev-vdW-DF2 too, in cells and meshes of their own, and each method has one cutoff for them and the slab. Atoms count as bonded within 1.22 times the sum of their covalent radii plus 0.1 Å, and hollows of different stacking aren't told apart. Wavenumbers are with the slab held still, so by the reduced mass the stretch of a bond to one of its atoms is too low, by up to about half where that atom is much the lighter.", "search": "The learned potential PET-MAD relaxed 112 starts, which were made by bringing the free molecule down onto the face, so a form that lies behind a barrier isn't among them. It then tried 96 changes to the lowest. Another learned potential relaxed 144 more starts. DFT relaxed 5 of the proposed structures. Its state came from none of those searches' starts, but from a second search or a saddle's descent. Its metal stayed off the slab. ", "known_errors": ["Against 9 binding energies of H, O and small molecules on Ru, Rh and Ir, derived from measurements, the mean absolute error was 0.33 eV (29% of the mean size) in rev-vdW-DF2, 0.49 (43%) in r²SCAN+rVV10, 0.33 (29%) in optB88-vdW and 0.29 (25%) in RPBE. In rev-vdW-DF2, all of them were too strong. RPBE's error is mostly that of NH₃ and two alkanes, which it binds too weakly or not at all. In rev-vdW-DF2, 7 differences between them of over 0.2 eV (0.61 on average) were 25% off, and 100% had the right sign. So rev-vdW-DF2 missed our pass mark (0.2 eV and 25%, with differences under 50% off and 85% right in sign). Trends between faces are barely tested. No measured case had a halogen, a precursor or a large ligand, or was on Mo or a compound.", "In all 26 whole reactions that were checked against tabulated enthalpies (of metal halides, carbonyls and RuO₄), all four methods put the way from the gaseous precursor to the film too far uphill, by a mean 1.6 to 1.9 eV a molecule (47% to 57% of the mean size). Their spread doesn't show this error, and how it's shared among the steps is unknown.", "A random 75 early fragments were searched again, about three times as hard and from another seed. In rev-vdW-DF2 that found a state over 0.1 eV lower (3% of a mean formation energy) in 6 of them, by at most 0.8 eV. The larger ones among them had had about 50 to 65 starts on PET-MAD, where later ones have 112."], "adsorption_energy_eV": {"reaction": "Ru(dmbd)(CO)3(g) → Ru(dmbd)(CO)3*", "rev-vdW-DF2": -1.4, "r²SCAN+rVV10": -1.39, "optB88-vdW": -1.59, "RPBE": 0.14, "range": "1.73 eV, 153% of their mean size (0.20 eV without RPBE)", "signs": "differ, but only by RPBE's"}, "formation_energy_eV": {"reaction": "Ru(solid) + 9 CH4(g) + 3 H2O(g) → Ru(dmbd)(CO)3* + 16 H2(g)", "rev-vdW-DF2": 9.8, "r²SCAN+rVV10": 11.26, "optB88-vdW": 9.28, "RPBE": 12.33, "range": "3.05 eV, 29% of their mean size (1.98 eV without RPBE)", "signs": "agree"}, "desorption": {"about": "Whole, by detailed balance with an ideal gas, assuming that every collision sticks with no barrier, on 15 sites a nm². It may react sooner. The adsorbate's atoms vibrate harmonically on a rigid slab, with imaginary modes and those under 50 cm⁻¹ raised to that, which understates the entropy of what is loosely bound.", "°C": [200, 300, 400], "rev-vdW-DF2_zero_point_change_on_adsorbing_eV": -0.06, "free_energy_of_adsorption_at_10_Pa_eV": {"rev-vdW-DF2": [0.04, 0.35, 0.65], "r²SCAN+rVV10": [0.05, 0.36, 0.66], "optB88-vdW": [-0.15, 0.15, 0.45]}, "log10_rate_constant_per_s": {"rev-vdW-DF2": [4.1, 6.7, 8.5], "r²SCAN+rVV10": [4.2, 6.8, 8.5], "optB88-vdW": [2.1, 5.0, 7.0], "range": [2.1, 1.8, 1.5]}, "unbound_at_this_structure_or_too_weakly_bound_for_a_rate_in": ["RPBE"]}, "in_rev-vdW-DF2": {"bonded": "Ru to 1 Al; C to 1 Al; O to 1 Al (×2)", "bonds_to_the_slab_Å": {"Ru1–Al(s)": [2.9], "C2–Al(s)": [2.1], "O19–Al(s)": [2.04], "O23–Al(s)": [2.0]}, "own_bonds_Å": {"Ru1–C5": 2.54, "C2–C5": 1.48, "C5–C6": 1.51, "Ru1–C10": 2.25, "C5–C10": 1.44, "Ru1–C11": 2.27, "C10–C11": 1.42, "C10–C14": 1.51, "Ru1–C18": 1.87, "C18–O19": 1.21, "Ru1–C20": 1.89, "C20–O21": 1.16, "Ru1–C22": 1.87, "C22–O23": 1.22}, "bader_charge_e": -1.86, "bader_charges_e": {"Ru1": 0.57, "C2": -0.53, "C5": -0.07, "C6": 0.01, "C10": -0.07, "C11": -0.12, "C14": 0.04, "C18": 0.63, "O19": -1.31, "C20": 0.89, "O21": -1.13, "C22": 0.54, "O23": -1.32}, "work_function_eV": {"clean": 3.39, "with_it": 3.48}, "largest_move_of_a_slab_atom_Å": 0.31, "wavenumbers_cm-1": "30 40 46 53 64 84 94 122 131 133 153 184 191 201 219 225 259 326 334 352 391 397 402 440 453 472 477 505 513 521 541 570 591 624 721 788 880 913 951 968 984 998 1017 1035 1148 1195 1308 1335 1359 1368 1389 1420 1426 1443 1450 1477 1609 1677 1961 2815 2894 2922 2939 2950 3006 3013 3047 3054 3135", "poses_and_their_eV_above_it_on_the_structures_mesh": [["Ru to 1 Al; C to 1 Al; O to 1 Al (×2)", 0.0], ["Ru to 1 Al; C to 1 Al (×2); O to 1 Al (×2)", 0.11], ["C to 1 Al; O to 1 Al (×2)", 0.29], ["O to 1 Al (×2); C to 1 Al", 0.35], ["O to 1 Al (×3); C to 1 Al", 0.37]], "structure_Å": "Ru1 0.00 0.00 3.12; C2 2.45 -2.00 2.38; H3 3.11 -2.89 2.49; H4 3.05 -1.11 2.62; C5 1.29 -2.18 3.28; C6 0.65 -3.55 3.15; H7 -0.45 -3.55 3.21; H8 1.02 -4.21 3.95; H9 0.96 -4.02 2.20; C10 1.00 -1.47 4.50; C11 1.55 -0.20 4.77; H12 1.31 0.27 5.73; H13 2.50 0.11 4.33; C14 0.12 -2.09 5.56; H15 -0.28 -1.32 6.23; H16 0.72 -2.79 6.17; H17 -0.73 -2.65 5.15; C18 -1.41 -1.11 2.60; O19 -2.21 -1.87 2.11; C20 -1.07 1.34 3.92; O21 -1.75 2.17 4.36; C22 1.23 1.15 2.33; O23 1.98 2.07 2.04; Al(s) 0.02 0.12 0.23; Al(s) 2.15 -1.98 0.30; Al(s) -2.10 -2.01 0.08; Al(s) 2.15 2.23 0.06"}, "run_times": ["a search for a fragment's poses with the learned potential PET-MAD (149 atoms): 1,416 s on 16 vCPUs (AMD EPYC).", "relaxations with a learned potential, and not DFT (149 atoms): 33 s on one shared H100.", "rev-vdW-DF2 relaxation of a slab, 6 runs (126 to 149 atoms): 84 to 1,045 s each on 16 vCPUs (AMD EPYC, AMD EPYC 9755).", "rev-vdW-DF2 single point on a slab, with a search for lower electronic states, 3 runs (126 to 149 atoms): 59 to 1,499 s each on 16 vCPUs (AMD EPYC, AMD EPYC 9755).", "r²SCAN+rVV10 single point on a slab, with a search for lower electronic states, 2 runs (126 to 149 atoms): 273 to 642 s each on 16 vCPUs (AMD EPYC, AMD EPYC 9755).", "optB88-vdW single point on a slab, with a search for lower electronic states, 2 runs (126 to 149 atoms): 100 to 189 s each on 16 vCPUs (AMD EPYC, AMD EPYC 9755).", "RPBE single point on a slab, with a search for lower electronic states, 2 runs (126 to 149 atoms): 68 to 165 s each on 16 vCPUs (AMD EPYC, AMD EPYC 9755).", "rev-vdW-DF2 force constants of an adsorbate by finite differences in the DFT code, 4 runs (149 atoms): 1,872 to 2,642 s each on 16 vCPUs (AMD EPYC 9755, Intel Xeon 6975P-C)."]}